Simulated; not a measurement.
{"title": "A matched pair for the selective deposition of Ru: RuO₄, with AcOH as the inhibitor, on Ru(0001) and on SiOCH", "precursor": "RuO₄ [ruthenium tetroxide]", "inhibitor": "AcOH [acetic acid]", "co-reactant": "H₂ [hydrogen]", "series": ["Selective deposition: each precursor, after AcOH [acetic acid], on two surfaces. The first is bare Ru(0001), and the second is methylated amorphous SiO₂ (a model of SiOCH), with 2.8 Si–CH₃ and 1.4 OH per nm²", "Selective deposition: RuO₄ [ruthenium tetroxide], after each inhibitor, on two surfaces. The first is bare Ru(0001), and the second is methylated amorphous SiO₂ (a model of SiOCH), with 2.8 Si–CH₃ and 1.4 OH per nm²"], "method": "Plane-wave PAW DFT, on periodic slabs. Learned potentials quenched any glass and proposed the poses and paths, and r²SCAN+rVV10 refined the lowest, so it gives the structures, bond lengths and charges. The other functionals' energies are single points on those structures, with hybrids only where the slab has a gap. A lower pose or path may exist, and only a few sorts of first reaction were searched. On a layer those were up to three sorts at what is left of the surface, and one attack on the inhibitor.", "known_errors": "Such calculations failed our test of whether they predict a measured selectivity. A kinetic rule, which we fixed beforehand, turned their energies into a call of growth on one surface, on the other, or with no selectivity. It was right for 22 of 50 published cases (44%), where always saying “no selectivity” is right for 25. Of the 25 selective cases it got 6 and had 3 backwards, and it called 9 of the other 25 selective. Where all the functionals agreed it was right for 19 of 38. On 24 further cases it got 11, as does that same guess. This tests the slabs, the energies and that rule together, and says nothing of any one energy's accuracy. The simpler comparisons of rates that are given here weren't tested themselves, and neither they nor the methods' agreement should be read as a forecast of whether or where a film grows. Each surface is one small, ideal patch, which is taken to stay as it is. A rate is that of the most reactive site that was found, however scarce, so a face with few such sites can seem as reactive as one with many. Steps, grain boundaries, dirt, later reactions, the precursor's decomposition in the gas and the growth of nuclei are left out, so a ratio of first steps' rates isn't a film's selectivity. This method's transition states missed our check against measurements: r²SCAN+rVV10 put 18 of 19, mostly of small molecules on silicon and metals, lower against the gas than experiments do, and was off by 0.38 eV on average (76% of their mean size, or 3.7 decades in a rate at 250 °C), and rev-vdW-DF2 by 0.30 eV (59%). A second check judged r²SCAN+rVV10's mean errors by pass marks that we fixed beforehand. Its measurements are mostly of small molecules, and its desorptions mostly of weakly bound ones, near 200 K. The 55 free-energy barriers to desorption from metals were 22% off, mostly too high, which passes, but is no better than guessing one value for all (rev-vdW-DF2 was 30% off, mostly too low, and misses). Without Au and Ag r²SCAN+rVV10's error is 32%, which would miss. The 31 on bare oxides and graphite were 18% off, which passes (rev-vdW-DF2 was 29% off, and misses). The 20 prefactors of desorption were 1.5 decades off, mostly too high, which only just passes, but is no better than guessing one value for all. The 16 free-energy barriers to a first reaction on metals were 26% off, mostly too low, which misses (rev-vdW-DF2 was 26% off, mostly too low, and misses). The 14 free-energy barriers to a layer's decomposition on metals were 51% off, mostly too high, which misses, and is no better than guessing one value for all (rev-vdW-DF2 was 50% off, and misses). The worst was four times too high, in a perfect layer that left its fragments no free site, and 3 more layers gave no value. The 10 chances that a precursor reacts at a collision were 4.2 decades off, too high in 8, which misses, and is no better than guessing one value for all (rev-vdW-DF2 was 4.0 decades off, too high in 8, and misses). About half of those references are our estimates from the dose that saturates a face, whereas the calculation is for its best site. The 12 chances that H₂ or CH₄ reacts at a collision with a metal were 1.6 decades off, too high in 12, which passes (rev-vdW-DF2 was 1.0 decades off, too high in 10, and passes). The 43 full layers' densities were 27% off, which misses. On metals the outcome was right for 42 of 43 molecules that react on heating, and 18 of 27 that leave whole, which misses. Another 5 of its slowest cases hadn't ended. No rate was checked for a precursor of Mo, Ru or Hf, on a native oxide, or for any precursor on a layer. The SiOCH slab may not be in its lowest form. ", "definitions": "Energies are electronic ones, in eV, with no zero-point term. A binding energy, a top and a reaction energy count from the surface and the molecule apart, and are negative where they lie lower. A reaction's top is its highest saddle, or what stands in for one, and its products may lie higher still. Its barrier is that top above the whole molecule's bound state, as it's given. No barrier was searched between that state and the gas or a path's start, so the desorption barrier is taken as the binding's size. A reaction's values are those of the site where its path was followed, and its product may lie lower at another. A table of the fastest reaction's rates takes each method's own fastest at each temperature. But on a layer each reaction's way in from the gas was followed too, and gives the top where it's the harder step. A layer's loss counts from the intact layer, with any co-reactant apart. It's that of one of the better-held molecules, so a weaker one may go sooner, and the last ones later. A method that has no value for it is given r²SCAN+rVV10's in the fates. Those and the uptakes are a freshly dosed layer's, before any co-reactant. A star marks what is bound to the surface, and ·H a molecule or ligand that has taken up a hydrogen.", "rates": {"about": "Rates are by transition-state theory, from each named method's energies on r²SCAN+rVV10's structures, with a value for each temperature. The spread is the range of the methods' logarithms. rev-vdW-DF2 and optB88-vdW are close kin, so their agreement shows little. Gases are ideal, with their translation, rigid rotation, symmetry number and spin. Calculated vibrations are r²SCAN+rVV10's harmonic ones, of the whole molecule and of the surface's light atoms that it engages. A small imaginary one counts as real, and any under 50 cm⁻¹ is raised to that. Vibrations from the clean face are r²SCAN+rVV10's harmonic ones for the same sort of state without the inhibitor, so they leave out any entropy that crowding takes. Estimated vibrations come from a rule of ours, which turns a gas's rigid motions into soft vibrations and is fitted to calculated ones, so their prefactors are only typical ones. On 919 calculated states, most of them outside that fit, it misses the free energy's thermal part by 12% on average (about 13-fold in a rate at 280 °C), and by far more with bulky ligands, so it's shifted to match a like calculated state where there is one. Every site is taken to cover 0.2 nm², to match the calculated one, to ignore its neighbours and to trap each molecule that strikes it while it's empty. Desorption follows from that by detailed balance. “At once” marks a constant over kT/h, about 10¹³ s⁻¹, where this theory fails and no spread is given. A reaction's rate is how fast an unreacted site is converted for good, if that were its only reaction. A product can fall back until its by-product leaves, or until a further step uses it up, which is assumed to take a second. Only the time that a site spends unreacted is counted, so a rate can exceed that step's. A layer's group that leaves as a molecule counts as lost only once it's in the gas. An H atom that splits off an arriving molecule on a metal is assumed not to return. The rate includes the wait for a molecule, so it can't exceed the collisions, and methods that all reach that limit may still differ on the barrier. Tunnelling, other conformers and a weakly bound molecule's free gliding are left out, so the spread isn't the whole error. These are single steps on an ideal face, and not rates of growth.", "celsius": [150, 250, 350], "pressures_Pa": {"precursor": 10, "inhibitor": 100, "co-reactant": 100}}, "surfaces": {"Ru(0001)": {"is": "bare Ru(0001)", "work_function_eV": {"r²SCAN+rVV10": 5.15}}, "SiOCH": {"is": "methylated amorphous SiO₂ (a model of SiOCH), with 2.8 Si–CH₃ and 1.4 OH per nm²", "note": "This is one patch of 1.5 nm² of one glass, whose sites differ from each other and from other patches'. It has strained small rings, and hollows about 5 Å deep. Its methyls are all on top, where a real low-k film also has them inside, and often pores.", "slab's_band_edges_from_the_vacuum_eV": {"r²SCAN+rVV10": {"highest_filled": -7.73, "lowest_empty": -1.43}, "HSE06-D3(BJ)": {"highest_filled": -8.57, "lowest_empty": -1.24}}}}, "precursor_on_the_clean_surfaces": {"Ru(0001)": {"cell": "1.01 nm², 64 atoms before the gas, 3×3 k-points and 540 eV", "doubts": ["Some of these results are doubtful; see the notes after them."], "whole_molecule": {"held_by": "9 bonds between its O and the face's Ru and 1 bond between its Ru and the face's Ru", "shortest_distances_Å": {"its O to the face's Ru": 2.13, "its Ru to the face's Ru": 2.78}, "its_most_stretched_bond": "Ru–O, by 17%", "bader_charge_of_the_bound_molecule_e": -1.9, "binding_energy_eV": {"r²SCAN+rVV10": -4.76, "rev-vdW-DF2": -4.09, "optB88-vdW": -4.15, "spread": "0.67 eV (14%)"}, "vibrations": "calculated", "desorption": {"log10_prefactor_per_second_at_250_C": 16.8, "log10_rate_constant_per_second": {"r²SCAN+rVV10": [-39.2, -28.5, -21.2], "rev-vdW-DF2": [-31.1, -21.9, -15.7], "optB88-vdW": [-31.9, -22.5, -16.2], "spread": [8.1, 6.6, 5.5]}}}, "fastest_reaction_by_r²SCAN+rVV10_at_250_C": {"equation": "RuO₄ → RuO₃* + O*", "doubts": ["Some of these results are doubtful; see the notes after them."], "sort": "scission of its Ru–O bond", "lengths_at_its_top_Å": {"Ru–O, parting": 2.31}, "bader_charge_of_the_gas's_atoms_at_its_end_e": -2.4, "reaction_energy_eV": {"r²SCAN+rVV10": -5.64, "rev-vdW-DF2": -4.83, "optB88-vdW": -4.86, "spread": "0.81 eV (14%)"}, "vibrations": "calculated", "notes_on_the_results": {"doubts": ["One of its bonds parts where no saddle was located, so its saddle is that of another stage.", "Its reaction energy is that of a lower form of the product, to which no way was calculated."]}}, "notes_on_the_results": {"doubts": ["The search for poses also met a reacted state (RuO₄ → RuO₂* + O* + O*) at about -6.7 eV in r²SCAN+rVV10, below the bound molecule and every product on the surface that is given. No path to it is given, so the molecule may be held more firmly than these values and rates suggest.", "One of its paths starts from a minimum at about -5.3 eV in r²SCAN+rVV10, which lies below the bound molecule but wasn't counted as whole. A molecule that settles there is held more firmly, and may face higher barriers, than is given."]}}, "SiOCH": {"cell": "1.45 nm², 109 atoms before the gas, 1×1 k-points and 540 eV", "doubts": ["Some of these results are doubtful; see the notes after them."], "whole_molecule": {"held_by": "1 hydrogen bond between its O and the face's H", "shortest_distances_Å": {"its O to the face's H": 2.04}, "bader_charge_of_the_bound_molecule_e": -0.03, "binding_energy_eV": {"r²SCAN+rVV10": -0.6, "rev-vdW-DF2": -0.48, "optB88-vdW": -0.69, "HSE06-D3(BJ)": -0.7, "ωB97M-V": -0.58, "spread": "0.22 eV (37%)"}, "vibrations": "calculated", "desorption": {"log10_prefactor_per_second_at_250_C": 15.4, "log10_rate_constant_per_second": {"r²SCAN+rVV10": [9.5, 10.7, 11.4], "rev-vdW-DF2": [11.0, 11.9, 12.5], "optB88-vdW": [8.5, 9.8, 10.7], "HSE06-D3(BJ)": [8.4, 9.8, 10.6], "ωB97M-V": [9.8, 10.9, 11.6], "spread": [2.6, 2.1, 1.9]}}}, "fastest_reaction_by_r²SCAN+rVV10_at_250_C": {"equation": "C–H* + RuO₄ → C–(RuO₄·H)*", "doubts": ["Some of these results are doubtful; see the notes after them."], "sort": "addition of the face's C–H to two of its oxo ligands", "lengths_at_its_top_Å": {"C–H, parting": 1.49, "H–O, forming": 1.12, "O–C, forming": 2.27}, "bader_charge_of_the_gas's_atoms_at_its_end_e": -1.21, "reaction_energy_eV": {"r²SCAN+rVV10": -1.36, "rev-vdW-DF2": -1.07, "optB88-vdW": -1.23, "HSE06-D3(BJ)": -2.16, "ωB97M-V": -2.54, "spread": "1.47 eV (108%)"}, "vibrations": "calculated", "log10_prefactor_per_second_at_250_C": 11.5, "notes_on_the_results": {"doubts": ["Its reaction energy is that of a lower form of the product, to which no way was calculated."]}}, "other_reactions": [{"equation": "O–H* + RuO₄ → O–RuO₃(OH)*", "r²SCAN+rVV10": {"reaction_energy_eV": 0.54}, "notes_on_the_results": {"doubts": ["At 250 °C its product mostly falls back."]}}], "notes_on_the_results": {"doubts": ["The search for poses also met a reacted state at about -1.7 eV in r²SCAN+rVV10, below the bound molecule and every product on the surface that is given. No path to it is given, so the molecule may be held more firmly than these values and rates suggest."]}}}, "inhibitor_on_the_clean_surfaces": {"Ru(0001)": {"cell": "1.01 nm², 64 atoms before the gas, 3×3 k-points and 540 eV", "whole_molecule": {"held_by": "1 bond between its O and the face's Ru", "shortest_distances_Å": {"its O to the face's Ru": 2.15}, "its_most_stretched_bond": "O–H, by 4%", "bader_charge_of_the_bound_molecule_e": -0.04, "binding_energy_eV": {"r²SCAN+rVV10": -1.11, "rev-vdW-DF2": -0.92, "optB88-vdW": -0.95, "spread": "0.19 eV (17%)"}, "vibrations": "calculated", "desorption": {"log10_prefactor_per_second_at_250_C": 16.7, "log10_rate_constant_per_second": {"r²SCAN+rVV10": [4.2, 6.6, 8.2], "rev-vdW-DF2": [6.4, 8.4, 9.7], "optB88-vdW": [6.1, 8.1, 9.5], "spread": [2.2, 1.8, 1.5]}}}, "fastest_reaction_by_r²SCAN+rVV10_at_250_C": {"equation": "AcOH → OAc* + H*, by O–H scission", "doubts": ["Some of these results are doubtful; see the notes after them."], "sort": "scission of its O–H bond", "lengths_at_its_top_Å": {"O–H, parting": 1.25}, "bader_charge_of_the_gas's_atoms_at_its_end_e": -0.89, "vibrations": "calculated and estimated", "log10_prefactor_per_second_at_250_C": 12.8, "notes_on_the_results": {"doubts": ["Its reaction energy is that of a lower form of the product, to which no way was calculated."]}}, "other_reactions": [{"equation": "AcOH → C₂H₃O₂* + H*, by C–H scission", "doubts": ["Some of these results are doubtful; see the notes after them."], "notes_on_the_results": {"doubts": ["Its reaction energy is that of a lower form of the product, to which no way was calculated."]}}]}, "SiOCH": {"cell": "1.45 nm², 109 atoms before the gas, 1×1 k-points and 540 eV", "doubts": ["Some of these results are doubtful; see the notes after them."], "whole_molecule": {"held_by": "1 hydrogen bond between its O and the face's H and 1 hydrogen bond between its H and the face's O", "shortest_distances_Å": {"its O to the face's H": 1.76, "its H to the face's O": 1.98}, "bader_charge_of_the_bound_molecule_e": 0.01, "binding_energy_eV": {"r²SCAN+rVV10": -0.85, "rev-vdW-DF2": -0.79, "optB88-vdW": -0.95, "HSE06-D3(BJ)": -0.86, "ωB97M-V": -0.85, "spread": "0.16 eV (19%)"}, "vibrations": "calculated", "desorption": {"log10_prefactor_per_second_at_250_C": 17.1, "log10_rate_constant_per_second": {"r²SCAN+rVV10": [8.2, 9.9, 11.1], "rev-vdW-DF2": [8.9, 10.5, 11.5], "optB88-vdW": [7.0, 8.9, 10.2], "HSE06-D3(BJ)": [8.1, 9.9, 11.0], "ωB97M-V": [8.2, 9.9, 11.1], "spread": [1.9, 1.6, 1.3]}}}, "fastest_reaction_by_r²SCAN+rVV10_at_250_C": {"equation": "OH* + AcOH → OAc* + H₂O", "sort": "condensation of its O–H with the face's O–H group", "lengths_at_its_top_Å": {"O–H, parting": 1.18, "Si–O, parting": 1.8, "H–O, forming": 1.21, "Si–O, forming": 1.83}, "reaction_energy_with_the_by_product_in_the_gas_eV": {"r²SCAN+rVV10": 0.08, "rev-vdW-DF2": 0.09, "optB88-vdW": 0.02, "HSE06-D3(BJ)": 0.06, "ωB97M-V": 0.04, "spread": "0.07 eV"}, "desorption_barrier_of_the_by_product_eV": {"r²SCAN+rVV10": 0.4, "rev-vdW-DF2": 0.36, "optB88-vdW": 0.4, "HSE06-D3(BJ)": 0.39, "ωB97M-V": 0.37, "spread": "0.04 eV (10%)"}, "vibrations": "calculated", "log10_prefactor_per_second_at_250_C": 11.6}, "other_reactions": [{"equation": "AcOH → OAc* + H*, by O–H scission, opening one of the face's Si–O bonds", "notes_on_the_results": {"doubts": ["At 250 °C its product mostly falls back."]}}], "notes_on_the_results": {"doubts": ["The search for poses also met a reacted state (AcOH → C₂H₄O₂(CH₃)*, with what it took from the face in brackets) at about -1.0 eV in r²SCAN+rVV10, below the bound molecule and every product on the surface that is given. No path to it is given, so the molecule may be held more firmly than these values and rates suggest."]}}}, "inhibitor_layers": {"Ru(0001)": {"form": "a layer of C₂H₃O₂ from AcOH, held by O–Ru bonds (AcOH → C₂H₃O₂* + ½ H₂)", "molecules_in_the_cell": 12, "molecules_per_nm2": 7.6, "height_Å": 4.6, "bonds_to_the_face": {"O–Ru": {"for_each_molecule": 2.0, "mean_Å": 2.08}}, "share_of_the_face_hidden_from_above": 0.99, "widest_opening_from_above_Å": 0.4, "widest_opening_with_one_missing_Å": 2.1, "energy_of_adding_the_first_eV": {"r²SCAN+rVV10": -1.55, "rev-vdW-DF2": -1.35, "optB88-vdW": -1.44, "spread": "0.20 eV (13%)"}, "loss_by_heat": {"equation": "C₂H₃O₂* → C₂H₃O* + O*", "doubts": ["An acid's layer on a metal may also decompose by C–H scission, which wasn't searched, and so may go far sooner than this.", "Some of these results are doubtful; see the notes after them."], "reaction_energy_eV": {"r²SCAN+rVV10": 2.07, "rev-vdW-DF2": 2.01, "optB88-vdW": 2.04, "spread": "0.06 eV (3%)"}, "vibrations": "calculated and estimated", "log10_rate_of_crossing_its_top_per_molecule_per_second": {"r²SCAN+rVV10": [-19.1, -12.9, -8.7], "rev-vdW-DF2": [-18.3, -12.3, -8.2], "optB88-vdW": [-19.3, -13.0, -8.8], "spread": [1.0, 0.7, 0.6]}, "notes_on_the_results": {"doubts": ["By r²SCAN+rVV10 at 250 °C its product mostly falls back, so its rate of crossing is an upper limit on its decomposing by this path.", "In C₂H₃O₂* → C₂H₃O* + O* nothing was followed to the gas. Its products lie where the path ended, which may be far above their lowest places. So the molecule may decompose nearly as fast as it crosses that top."]}}, "loss_by_H₂": {"equation": "C₂H₃O₂* + H₂ → AcOH + H*", "doubts": ["Some of these results are doubtful; see the notes after them."], "reaction_energy_with_the_by_product_in_the_gas_eV": {"r²SCAN+rVV10": 1.78, "rev-vdW-DF2": 1.55, "optB88-vdW": 1.76, "spread": "0.23 eV (13%)"}, "vibrations": "calculated", "notes_on_the_results": {"doubts": ["This is of H₂'s binding. The face has rearranged under the bound molecule, in that 1 of its Ru–O bonds parted. The binding includes that, and no barrier to it was searched for."]}}}, "SiOCH": {"form": "a layer of C₂H₃O₂ from AcOH, held by O–Si bonds, in place of some of the face's OH (AcOH + OH* → C₂H₃O₂* + H₂O)", "doubts": ["Some of these results are doubtful; see the notes after them."], "molecules_in_the_cell": 1, "molecules_per_nm2": 0.7, "height_Å": 2.2, "bonds_to_the_face": {"O–Si": {"for_each_molecule": 1.0, "mean_Å": 1.66}}, "share_of_the_face_hidden_from_above": 0.12, "widest_opening_from_above_Å": 12.2, "face's_protons_left_in_the_cell": {"O–H": 1}, "energy_of_adding_the_first_eV": {"r²SCAN+rVV10": 0.01, "rev-vdW-DF2": 0.06, "optB88-vdW": -0.03, "HSE06-D3(BJ)": 0.01, "ωB97M-V": -0.04, "spread": "0.10 eV"}, "loss_by_H₂": {"equation": "C₂H₃O₂* + H₂ → AcOH + H*", "reaction_energy_with_the_by_product_in_the_gas_eV": {"r²SCAN+rVV10": 1.08, "rev-vdW-DF2": 0.92, "optB88-vdW": 1.07, "HSE06-D3(BJ)": 0.93, "ωB97M-V": 1.06, "spread": "0.16 eV (15%)"}, "vibrations": "calculated"}, "notes_on_the_results": {"doubts": ["The layer that we call full hides 12% of the face, not counting the face's own groups, and has an opening 12.2 Å wide. Molecules in another form might fill that."]}}}, "precursor_on_a_full_layer": {"Ru(0001)": {"cell": "1.57 nm², with 184 atoms in the slab and its layer, 2×2 k-points and a cutoff of 540 eV", "doubts": ["Some of these results are doubtful; see the notes after them."], "whole_molecule": {"held_by": "the charge that it has traded with the surface, with no bond or hydrogen bond, going by distances", "shortest_distances_Å": {"its O to an inhibitor's H": 2.4}, "height_of_its_Ru_above_the_undisturbed_layer's_highest_heavy_atom_Å": 3.1, "bader_charge_of_the_bound_molecule_e": -0.58, "binding_energy_eV": {"r²SCAN+rVV10": -1.15, "rev-vdW-DF2": -1.04, "optB88-vdW": -1.17, "spread": "0.13 eV (11%)"}, "vibrations": "estimated", "desorption": {"log10_prefactor_per_second_at_250_C": 15.4, "log10_rate_constant_per_second": {"r²SCAN+rVV10": [3.0, 5.4, 7.0], "rev-vdW-DF2": [4.3, 6.5, 7.9], "optB88-vdW": [2.8, 5.2, 6.8], "spread": [1.5, 1.3, 1.1]}}}, "notes_on_the_results": {"doubts": ["The bound precursor is partly or wholly an ion, with no bond to the face or the layer. Such ions repel, so this binding holds only for about one to a cell, and doesn't show that they would fill the sites. No hybrid checked that transfer of charge, which semilocal functionals tend to overstate."]}}, "SiOCH": {"cell": "1.45 nm², with 114 atoms in the slab and its layer, 1×1 k-points and a cutoff of 540 eV", "not_searched": ["The clean face's reaction O–H* + RuO₄ → O–RuO₃(OH)* wasn't searched here."], "whole_molecule": {"held_by": "no bond or hydrogen bond, going by distances", "shortest_distances_Å": {"its O to an inhibitor's C": 2.86}, "height_of_its_Ru_above_the_undisturbed_layer's_highest_heavy_atom_Å": -2.3, "bader_charge_of_the_bound_molecule_e": -0.04, "binding_energy_eV": {"r²SCAN+rVV10": -0.61, "rev-vdW-DF2": -0.46, "optB88-vdW": -0.7, "HSE06-D3(BJ)": -0.67, "ωB97M-V": -0.6, "spread": "0.24 eV (39%)"}, "vibrations": "estimated", "desorption": {"log10_prefactor_per_second_at_250_C": 15.4, "log10_rate_constant_per_second": {"r²SCAN+rVV10": [9.5, 10.6, 11.4], "rev-vdW-DF2": [11.3, 12.1, 12.6], "optB88-vdW": [8.4, 9.8, 10.6], "HSE06-D3(BJ)": [8.7, 10.0, 10.9], "ωB97M-V": [9.6, 10.8, 11.5], "spread": [2.9, 2.3, 2.0]}}}, "fastest_reaction_by_r²SCAN+rVV10_at_250_C": {"equation": "C–H* + RuO₄ → C–(RuO₄·H)*", "sort": "addition of the face's C–H to two of its oxo ligands", "lengths_at_its_top_Å": {"C–H, parting": 1.46, "H–O, forming": 1.13, "O–C, forming": 2.29}, "vibrations": "calculated and from the clean face and estimated", "log10_prefactor_per_second_at_250_C": 11.8}, "other_reactions": [{"equation": "[C₂H₂O₂]H* + RuO₄ → [C₂H₂O₂]ORuO₂(OH)*, where the inhibitor's group is in square brackets"}]}}, "precursor_on_a_layer_with_one_molecule_missing": {"Ru(0001)": {"cell": "1.57 nm², with 177 atoms in the slab and its layer, 2×2 k-points and a cutoff of 540 eV", "not_searched": ["No further reaction was searched, since in the learned potential the precursor reacts freely with the face itself."], "whole_molecule": {"held_by": "bonding of its O to the face's Ru and bonding of its Ru to the face's Ru", "shortest_distances_Å": {"its O to the face's Ru": 1.94}, "height_of_its_Ru_above_the_undisturbed_layer's_highest_heavy_atom_Å": -1.4, "bader_charge_of_the_bound_molecule_e": -1.3, "binding_energy_eV": {"r²SCAN+rVV10": -4.32, "rev-vdW-DF2": -3.53, "optB88-vdW": -3.59, "spread": "0.79 eV (18%)"}, "vibrations": "estimated", "desorption": {"log10_prefactor_per_second_at_250_C": 17.7, "log10_rate_constant_per_second": {"r²SCAN+rVV10": [-33.6, -23.8, -17.1], "rev-vdW-DF2": [-24.1, -16.1, -10.7], "optB88-vdW": [-24.8, -16.7, -11.2], "spread": [9.5, 7.7, 6.4]}}}, "fastest_reaction_by_r²SCAN+rVV10_at_250_C": {"equation": "RuO₄ → RuO₃* + O*", "doubts": ["Some of these results are doubtful; see the notes after them."], "sort": "scission of its Ru–O bond", "lengths_at_its_top_Å": {"Ru–O, parting": 1.88}, "reaction_energy_eV": {"r²SCAN+rVV10": -4.04, "rev-vdW-DF2": -3.19, "optB88-vdW": -3.17, "spread": "0.87 eV (22%)"}, "vibrations": "from the clean face and estimated", "log10_prefactor_per_second_at_250_C": 13.2, "notes_on_the_results": {"doubts": ["By r²SCAN+rVV10 at 250 °C its product mostly falls back, so its rate rests on the assumed further step, and would be higher if that is quicker, as when its parts move apart on the metal or one of them desorbs."]}}}, "SiOCH": "The cell holds one molecule, so this is the clean surface."}, "comparison": {"about": "These are calculated steps on ideal slabs, and no forecast of whether or where a film grows, even where the methods agree. A rule that we built on such steps called 22 of 50 published cases of selective deposition rightly (44%), where always saying “no selectivity” gets 25. What follows comes from the same states as the rates above. The precursor's uptake is how often an empty site gains it for at least a second. Where the bound molecule stays that long, every collision is assumed to count, less any that a calculated saddle before that state turns back. Otherwise it's the collisions times the chance of its likeliest reaction that leaves its central atom there. It has a range where a product can fall back or carry that atom off, or where the whole molecule, if it ignored its neighbours, would fill most sites but leaves within a second, as the further step that uses that state up takes a second or no time. Where r²SCAN+rVV10 has a by-product leave within that second, its calculated exit is the further step, and gives no range. By our own criterion the inhibitor stays where a lone molecule takes the layer's form within 100 s at 100 Pa, and then can't return to the gas within a second. A form that loses an H to a metal, or an acidic one to a bare metallic nitride's N or a metal's adsorbed O (whose hop to the metal is assumed), stays instead unless it's over 0.2 eV uphill in free energy, with that H adsorbed or gone as H₂ at 0.1 Pa, and always where we lack the H's energy. The layer is then taken to be complete, unless heat removes one of its molecules, or takes one over the top of a scission on a metal (other than a β hydrogen's), within a second, which may only thin it, and the precursor then has no rate. Nor has it where a form that wouldn't last crosses such a top, or loses one of two fragments other than H, sooner than it returns to the gas. Otherwise, where no form stays the surface is taken to be clean, though a few molecules may still break there, and where only another form does, whose layer wasn't calculated, the precursor has no rate. A layer is full by our own cut-off on what a further molecule gains, and a missing molecule's site is as it was before the inhibitor came. Further bonds, cross-links and reactions of a molecule's leftover ligands are left out, and only a few sorts of loss were searched. A form that has given off a by-product is assumed not to return, though on a hydroxylated oxide it might, by taking a neighbouring OH's proton.", "the_inhibitor's_fate": {"Ru(0001)": {"note": "These leave out a possible way of decomposing, which wasn't searched.", "r²SCAN+rVV10": ["stays", "stays", "stays"], "rev-vdW-DF2": ["stays", "stays", "stays"], "optB88-vdW": ["stays", "stays", "stays"]}, "SiOCH": {"note": "These leave out its decomposition, which has no calculated rate.", "r²SCAN+rVV10": ["stays", "stays", "stays"], "rev-vdW-DF2": ["stays", "stays", "stays"], "optB88-vdW": ["stays", "stays", "stays"], "HSE06-D3(BJ)": ["stays", "stays", "stays"], "ωB97M-V": ["stays", "stays", "stays"]}}, "log10_of_the_precursor's_uptake_on_Ru(0001)_over_that_on_SiOCH": {"without the inhibitor": {"r²SCAN+rVV10": [13.2, 11.5, 10.2], "rev-vdW-DF2": [13.8, 11.9, 10.6], "optB88-vdW": [12.0, 10.5, 9.5], "spread": [1.8, 1.4, 1.1]}}, "at_250_C": {"the inhibitor": "By r²SCAN+rVV10, on Ru(0001) the inhibitor stays, and on SiOCH it stays. On Ru(0001) the layer may decompose far sooner than calculated, by a scission that wasn't searched. On SiOCH the layer that we call full hides only 12% of the face, not counting any groups of the face's own. On SiOCH no rate is given for the layer's loss by heat. The film's own surface is like Ru(0001), so in this model further doses of the inhibitor would fare on the film as they do there.", "without the inhibitor": "By r²SCAN+rVV10, on Ru(0001) the precursor binds by 4.8 eV and stays, and is assumed to be taken up at every collision, which is an upper limit, as any barrier on its way in is left out. On SiOCH the precursor is taken up by reacting (C–H* + RuO₄ → C–(RuO₄·H)*), at about 10^-7 s⁻¹. On SiOCH a reaction whose path wasn't found could be faster. Its calculated uptake is at least tenfold faster on Ru(0001) by all 3 methods."}}, "run_times": {"about": "Measured hours of all the calculations that this pair draws on, most of which other records share. A card is a GPU.", "programs": ["dft", "dft", "PET-MAD-S 1.6.0", "dft-python", "simple-dftd3 1.7"], "r²SCAN+rVV10": {"core_hours": 1576.81, "card_hours": 0.59}, "rev-vdW-DF2": {"core_hours": 234.2}, "optB88-vdW": {"core_hours": 209.05}, "HSE06-D3(BJ)": {"core_hours": 0.35, "card_hours": 0.17}, "ωB97M-V": {"core_hours": 1.12, "card_hours": 0.35}, "searches, and other runs": {"core_hours": 644.16, "card_hours": 0.25}}}